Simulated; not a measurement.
{"formula": "In6IrO12", "space_group": "R-3", "property": "refractive index and optical absorption", "method": {"name": "r²SCAN by independent particles, moved to HSE06's gap, without excitons, local fields, phonons or spin–orbit coupling", "program": "dft", "known_error": "We have no test on magnets, and in our tests on 54 other crystals with direct gaps over 1.2 eV, it missed the refractive index measured below the gap by 3% on average."}, "notes": ["Spin–orbit coupling, which is left out, may change the gap and this spectrum.", "The onsets share the error of HSE06's gap. In our one test on a magnet of a 4d or 5d metal HSE06's gap was about 2 eV wider than the measured one, and in 44 magnetic insulators of 3d metals it missed by 0.7 eV on average.", "The remaining notes are on the crystal's structure and ground state.", "With spin–orbit coupling a gap in r²SCAN is usually too narrow, so it needn't be nearer the real one than the gap without.", "The magnetic orders were compared without spin–orbit coupling, which is strong on Ir, and can change which is lowest.", "r²SCAN can choose the wrong magnetic order, or give one to a crystal that really has none."], "caution": "Some of these results are doubtful; see the notes after them.", "structure": {"cell": {"a": 9.477, "c": 8.977}, "sites": [["In", "18f", 0.0367, 0.2514, 0.6459], ["Ir", "3a", 0, 0, 0], ["O", "18f", 0.0224, 0.22, 0.3956], ["O", "18f", 0.0252, 0.1834, 0.8849]], "relaxed_in": "r²SCAN", "starting_structure": "a calculated one from the Alexandria database"}, "values": {"refractive_index_at_long_wavelengths": 2.4, "electronic_permittivity": 5.76, "refractive_index_at_589_nm": 2.97, "refractive_index_at_589_nm_by_polarisation": {"across c": 3.09, "along c": 2.74}, "birefringence_at_long_wavelengths": 0.139, "birefringence_at_589_nm": 0.475, "abbe_number": null, "onset_of_direct_absorption_at_1_per_μm_eV": 1.95, "onset_above_band_gap_eV": 0.07, "onset_of_direct_absorption_at_10_per_μm_eV": 2.2, "direct_absorption_at_589_nm_per_μm": 7.2, "efficiency_of_an_ideal_solar_cell_0.5_μm_thick_by_direct_absorption_percent": 21.7}, "ground_state": {"method": "r²SCAN", "program": "dft", "energy_above_hull_meV_per_atom": 22, "magnetic_order": "antiferromagnetic"}, "notes_on_the_results": {"notes": ["Every transition is moved up by 1.03 eV, which makes the least direct gap 1.91 eV, as in HSE06. The band gap in HSE06 is 1.88 eV, and without phonons nothing is absorbed between the two.", "The transition across r²SCAN's least direct gap is forbidden or nearly so: its Kane energy 2|p|²/m is under 0.01 eV. No transition at that point up to 3.0 eV higher has a mean Kane energy of 1 eV.", "The polarisations' onsets lie close together: their spread, from where one reaches 1 per μm to where all do, is 0.08 eV.", "Up to 9 eV, the mean ε₂, smoothed, has peaks of 2.5 at 2.2 eV, 9.0 at 2.9 eV and 4.1 at 6.9 eV.", "Light of 589 nm lies above the direct gap, so the index there is the real part of a complex one, which we haven't tested and which can change fast with the wavelength. The mean index rises by 0.3289 from 656 to 486 nm, for an Abbe number of 6.0, which doesn't count, since the crystal absorbs at or near those wavelengths.", "Sunlight (AM1.5G) offers 17.4 mA/cm² above the band gap of 1.88 eV, of which a film 500 nm thick on a mirror, with no reflection at its front, absorbs 14.9. With only the radiative loss of a perfect absorber with that gap, a film's efficiency would be 21.7%. That is as uncertain as the absorption near the edge.", "The shift exceeds the gap that it corrects, so the strength of the absorption near the edge is uncertain. Where that absorption is strong, the index is uncertain too, even at long wavelengths. In a magnet one shift for all transitions is crude, and those within an ion's own shell, which colour many such crystals, are missing. If p, d or f levels of Ir form a band edge, spin–orbit coupling mixes them, which can brighten a weak or forbidden transition, though not one that parity forbids.", "The order of its spins splits polarisations that the given structure makes alike, so the spread of the onsets is unsure, and the birefringence may owe something to that order.", "The remaining notes are on the crystal's structure and ground state.", "The ground state's band edges weren't searched for again with spin–orbit coupling, so its gap with that may be too wide.", "Without a U, the gap in r²SCAN of a compound with moments on an open d shell can be several times too narrow."]}, "run_times": {"this_property": ["HSE06 single point with band energies (38 atoms, 18 k-points, bands at 4 k-points, spin-polarised): 6.2 min on 32 vCPUs (AMD EPYC).", "r²SCAN single point with independent-particle optics, 2 runs (38 atoms, 80 k-points, spin-polarised): 53 s (1 k-point for the optics, 58 empty bands) and 55 min (114 empty bands) on 16 vCPUs (AMD EPYC).", "Together these used 18 vCPU-hours."]}}